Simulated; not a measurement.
{"formula": "In3AsP2", "space_group": "Cc", "property": "point defect", "of": {"defect": "Ge on P's site", "site": ["P", "4a", 0.3819, 0.2517, 0.6285]}, "method": {"name": "HSE06 supercell at one k-point, with the atoms held where r²SCAN+rVV10 left them after a search in PBEsol, and corrected for its size", "program": "VASP 6.6.1, with our DFT code for the band gap and the permittivities, and pydefect 0.10.1 for the correction", "known_error": "Only two deep acceptors' levels were checked, which were 0.06 and 0.13 eV deeper than measured."}, "notes": ["Only the nearest neighbours are listed, so longer bonds may be left out."], "caution": "Some of these results are doubtful; see the notes after them.", "structure": {"cell": {"a": 7.286, "b": 12.624, "c": 7.284, "beta": 109.45}, "sites": [["In", "4a", 0, 0.083, 0], ["In", "4a", 0.0097, 0.2459, 0.5008], ["In", "4a", 0.0118, 0.4124, 0.0086], ["As", "4a", 0.3821, 0.0842, 0.1275], ["P", "4a", 0.3819, 0.2517, 0.6285], ["P", "4a", 0.3825, 0.417, 0.1282]], "relaxed_in": "r²SCAN+rVV10", "starting_structure": "a calculated one from the Alexandria database"}, "values": {"host_band_gap_eV": 1.07, "stable_charges": [0, -1], "transition_levels": [{"charges": "0/-1", "above_valence_band_eV": null, "below_conduction_band_eV": null}]}, "ground_state": {"method": "r²SCAN+rVV10", "program": "our DFT code", "energy_above_hull_meV_per_atom": 2, "magnetic_order": "none"}, "notes_on_the_results": {"notes": ["Charges from +1 to −3 were calculated, in a supercell of 48 atoms whose images lie 11.1 Å apart. There, at one mean-value k-point, away from Γ, VASP relaxed 13 defect structures with PBEsol, and then, with r²SCAN+rVV10, the best at each charge that the defect held. A relaxation stops, often at its first step in the second functional, once it is predicted to gain under 4 meV more in the first or 8 meV in the second, and that gain is counted. One that runs out of steps may have up to 50 meV left. The size correction (after Kumagai and Oba) uses a static permittivity of 13.4. Of two sites it is on the one that is lowest at a charge of −1, by 0.00 eV in PBEsol. Its other charges were started only there, and on another site its levels may differ.", "VASP then ran HSE06 on two of the defect's structures and on the perfect cell, with the atoms held. Those are the states that were stable in r²SCAN or might become so, and the hybrid hasn't tested any other charge. The valence-band top is the perfect cell's highest level, moved by r²SCAN's step from its k-point to the true top, and the gap of 1.1 eV is HSE06's by our DFT code.", "A carrier is widely spread in the hybrid. In so small a cell its exchange with itself and the size correction then make its level too deep, so that isn't settled. In our tests such acceptors came out 0.15 to 0.35 eV deeper than measured.", "As the Fermi level rises through the gap, the defect's charge goes from 0 to −1. (0/−1) isn't settled, and came out 0.31 eV above the valence-band top and 0.75 eV below the conduction-band bottom. No positive state was found to be stable in the gap.", "Counting from the valence-band top, the study from r²SCAN+rVV10's energies, in the same gap, has (0/−1) shallow, about 0.027 eV from the valence-band top by a hydrogen-like model.", "At a charge of −1, it has 4 In at 2.55 Å, where P had 4 In at 2.55 Å. At a charge of 0, with one unpaired electron, it has 4 In at 2.54 to 2.59 Å, where P had 4 In at 2.55 Å.", "At a charge of 0 a carrier has a wide orbital, which in so small a cell gains up to 0.10 eV too much by exchange with itself, so it may be bound that much less.", "The remaining notes are on the crystal's structure and ground state.", "At its size, the gap in r²SCAN+rVV10 is typically 20 to 40% too narrow, by our tests, and can be under half the real one."]}, "run_times": {"this_property": ["Our DFT code, r²SCAN single point, 2 runs (12 atoms): 7 s (36 k-points) and 27 s (5×5×5 k-mesh) on 4 vCPUs.", "Our DFT code, r²SCAN single point with band energies, 2 runs (12 atoms): 12 s (4×4×4 k-mesh, bands at 4 k-points) and 39 s (80 k-points, bands at 129 k-points) on 4 vCPUs.", "Our DFT code, r²SCAN single point with band energies (12 atoms, 80 k-points, bands at 5 k-points): 8 s on 16 vCPUs (Intel Xeon).", "Our DFT code, HSE06 single point (12 atoms, 60 k-points): 3.5 min on 16 vCPUs (Intel Xeon).", "Our DFT code, r²SCAN DFPT Γ-point phonons, permittivity and Born charges with their ground state (12 atoms, 5×5×5 k-mesh, further k-points of its own for the field's response): 2.0 min on 16 vCPUs (AMD EPYC).", "pydefect, finite-size charge corrections, 13 runs: 1 to 3 s each on 4 vCPUs, summing to 27 s.", "Its runs, timed or not, include those on the perfect crystal, and the semilocal search for the defect's structures."]}}